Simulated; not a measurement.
{"formula": "PrP3O9·3H2O", "space_group": "P-6", "property": "Raman spectrum", "method": {"name": "harmonic modes at Γ, from force constants, Born charges and Raman tensors by perturbation theory in r²SCAN, with Placzek's formula for a powder's areas at 532 nm and 300 K, off resonance", "program": "Our DFT code, with our own scripts for the modes, their symmetries and their areas", "known_error": "In our tests on 40 insulators, half of 110 measured Raman lines were met within 1.4%, and nine in ten within 7%; the line of largest area was the one that is measured strongest in 8 of 10 crystals (whose spectra we took from memory), and no efficiency was set against a measured one."}, "notes": ["Strongest means of largest area. Widths aren't calculated, and a narrow line may stand taller.", "Only a few kinds of bond are examined in naming a mode's motion, so it may also stretch others.", "Our tests of these vibrations against measurement had no crystal with a partly filled 4f shell in the core.", "Stability away from Γ wasn't calculated.", "The remaining notes are on the crystal's structure and ground state.", "Pr is calculated as trivalent, with its 4f electrons held in the core, so their moment and levels are left out. Its PAW file is pslibrary's, regenerated with an added f projector that was set by agreement with VASP.", "Pr's filled 4f level can really lie above the anions' bands, and narrow the gap greatly.", "The gap in r²SCAN is usually too narrow, unless a real 4f level lies inside it."], "caution": "Some of these results are doubtful; see the notes after them.", "structure": {"cell": {"a": 6.672, "c": 6.137}, "sites": [["Pr", "1a", 0, 0, 0], ["H", "6l", 0.0402, 0.4929, 0.1242], ["P", "3k", 0.386, 0.279, 0.5], ["O", "3j", 0.0325, 0.3999, 0], ["O", "3k", 0.476, 0.0974, 0.5], ["O", "6l", 0.2668, 0.2617, 0.2905]], "relaxed_in": "r²SCAN", "starting_structure": "a calculated one from the Materials Project"}, "values": {"lines_allowed_by_symmetry": 33, "strongest_line_cm-1": 3683, "strongest_line_percent_of_area": 14, "strongest_line_efficiency_1e-9_per_cm_per_sr": 41, "total_efficiency_1e-9_per_cm_per_sr": 300, "lines": [{"frequency_cm-1": 65, "symmetry": "E″", "area_percent_of_strongest": 88, "kinetic_energy_and_motion": "O 86%"}, {"frequency_cm-1": 111, "symmetry": "E′", "area_percent_of_strongest": 9, "kinetic_energy_and_motion": "O 93%; shifts H₂O groups"}, {"frequency_cm-1": 117, "symmetry": "A′", "area_percent_of_strongest": 5, "kinetic_energy_and_motion": "O 89%; shifts H₂O groups"}, {"frequency_cm-1": 133, "symmetry": "E′", "area_percent_of_strongest": 1, "kinetic_energy_and_motion": "Pr 52%, O 33%"}, {"frequency_cm-1": 145, "symmetry": "E″", "area_percent_of_strongest": 7, "kinetic_energy_and_motion": "O 92%"}, {"frequency_cm-1": 165, "symmetry": "A′", "area_percent_of_strongest": 13, "kinetic_energy_and_motion": "O 71%, P 28%; turns P₃O₉ groups"}, {"frequency_cm-1": 218, "symmetry": "E″", "area_percent_of_strongest": 10, "kinetic_energy_and_motion": "O 86%; shifts H₂O groups"}, {"frequency_cm-1": 273, "symmetry": "E′", "area_percent_of_strongest": 3, "kinetic_energy_and_motion": "O 76%; shifts H₂O groups"}, {"frequency_cm-1": 279, "symmetry": "A′", "area_percent_of_strongest": 18, "kinetic_energy_and_motion": "O 87%; shifts H₂O groups"}, {"frequency_cm-1": 301, "symmetry": "E′", "area_percent_of_strongest": 16, "kinetic_energy_and_motion": "O 76%, P 22%; bends P₃O₉ groups"}, {"frequency_cm-1": 310, "symmetry": "E″", "area_percent_of_strongest": 86, "kinetic_energy_and_motion": "H 69%, O 24%; turns H₂O groups"}, {"frequency_cm-1": 350, "symmetry": "A′", "area_percent_of_strongest": 16, "kinetic_energy_and_motion": "O 86%; bends P₃O₉ groups"}, {"frequency_cm-1": 357, "symmetry": "E′", "area_percent_of_strongest": 12, "kinetic_energy_and_motion": "O 96%; bends P₃O₉ groups"}, {"frequency_cm-1": 366, "symmetry": "E″", "area_percent_of_strongest": 12, "kinetic_energy_and_motion": "O 66%, H 25%; bends P₃O₉ groups"}, {"frequency_cm-1": 442, "symmetry": "E′", "area_percent_of_strongest": "<1", "kinetic_energy_and_motion": "H 89%; turns H₂O groups"}, {"frequency_cm-1": 445, "symmetry": "E″", "area_percent_of_strongest": 13, "kinetic_energy_and_motion": "H 57%, O 33%; turns H₂O groups"}, {"frequency_cm-1": 475, "symmetry": "A′", "area_percent_of_strongest": 3, "kinetic_energy_and_motion": "O 50%, P 50%; bends P₃O₉ groups"}, {"frequency_cm-1": 489, "symmetry": "E′", "area_percent_of_strongest": "<1", "kinetic_energy_and_motion": "O 63%, P 32%; bends P₃O₉ groups"}, {"frequency_cm-1": 502, "symmetry": "E″", "area_percent_of_strongest": 3, "kinetic_energy_and_motion": "O 49%, H 36%, P 15%; bends P₃O₉ groups"}, {"frequency_cm-1": 599, "symmetry": "A′", "area_percent_of_strongest": 32, "kinetic_energy_and_motion": "O 93%; bends P₃O₉ groups"}, {"frequency_cm-1": 624, "symmetry": "A′", "area_percent_of_strongest": 35, "kinetic_energy_and_motion": "H 43%, P 32%, O 25%"}, {"frequency_cm-1": 662, "symmetry": "A′", "area_percent_of_strongest": 18, "kinetic_energy_and_motion": "H 44%, P 28%, O 28%"}, {"frequency_cm-1": 753, "symmetry": "E′", "area_percent_of_strongest": 1, "kinetic_energy_and_motion": "P 63%, O 37%; stretches P–O"}, {"frequency_cm-1": 922, "symmetry": "A′", "area_percent_of_strongest": "<1", "kinetic_energy_and_motion": "O 89%; stretches P–O antisymmetrically"}, {"frequency_cm-1": 1025, "symmetry": "E′", "area_percent_of_strongest": 3, "kinetic_energy_and_motion": "O 79%, P 21%; stretches P–O"}, {"frequency_cm-1": 1104, "symmetry": "E′", "area_percent_of_strongest": 5, "kinetic_energy_and_motion": "O 84%, P 16%; stretches P–O symmetrically"}, {"frequency_cm-1": 1175, "symmetry": "A′", "area_percent_of_strongest": 99, "kinetic_energy_and_motion": "O 70%, P 29%; stretches P–O symmetrically"}, {"frequency_cm-1": 1247, "symmetry": "E″", "area_percent_of_strongest": 47, "kinetic_energy_and_motion": "O 55%, P 44%; stretches P–O antisymmetrically"}, {"frequency_cm-1": 1649, "symmetry": "A′", "area_percent_of_strongest": 2, "kinetic_energy_and_motion": "H 91%; bends H₂O groups"}, {"frequency_cm-1": 1655, "symmetry": "E′", "area_percent_of_strongest": "<1", "kinetic_energy_and_motion": "H 92%; bends H₂O groups"}, {"frequency_cm-1": 3679, "symmetry": "E′", "area_percent_of_strongest": 16, "kinetic_energy_and_motion": "H 96%; stretches O–H symmetrically"}, {"frequency_cm-1": 3683, "symmetry": "A′", "area_percent_of_strongest": 100, "kinetic_energy_and_motion": "H 96%; stretches O–H symmetrically"}, {"frequency_cm-1": 3724, "symmetry": "E″", "area_percent_of_strongest": 57, "kinetic_energy_and_motion": "H 93%; stretches O–H antisymmetrically"}], "optical_modes_by_where_symmetry_allows_them": {"Raman": "12A′ + 9E″", "infrared": "9A″", "Raman and infrared": "12E′"}, "mean_electronic_permittivity": 2.52}, "ground_state": {"method": "r²SCAN", "program": "our DFT code", "energy_above_hull_meV_per_atom": 30, "magnetic_order_without_4f_moments": "none"}, "notes_on_the_results": {"notes": ["The line at 1175 cm⁻¹ is 99% as strong as the strongest, so a small error could make them change places.", "In the vibration at 3683 cm⁻¹, with the largest move of an atom taken as 0.1 Å, the first-order changes of length include +0.10 Å for O–H (0.97 Å long).", "For the three strongest lines, the sites with at least 15% of the kinetic energy are: H (96%) in the A′ line at 3683 cm⁻¹; O3 (70%) and P (29%) in the A′ line at 1175 cm⁻¹; O3 (70%) and O2 (16%) in the E″ line at 65 cm⁻¹. An element's sites are numbered in the structure's order.", "Polar modes are given at their transverse frequencies, with only the Raman area that is scattered within about 15 cm⁻¹ of those. Their longitudinal and oblique waves scatter at other frequencies, up to 3748 cm⁻¹, and are left out of the lines, the total and the shares."]}, "run_times": {"this_property": ["Our DFT code, r²SCAN DFPT Γ-point phonons, permittivity and Born charges with their ground state (22 atoms, 4×4×4 k-mesh): 5.2 min on 16 vCPUs (AMD EPYC).", "Our DFT code, r²SCAN DFPT Raman tensors and χ⁽²⁾ with their ground state (22 atoms, 3×3×3 k-mesh, 4×4×4 k-mesh for the field's response in a reduced basis): 6.0 min on 16 vCPUs (AMD EPYC).", "Together these used 3.0 vCPU-hours."]}}